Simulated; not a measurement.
{"material": "amorphous SiO₂/largely crystalline HfO₂ with an oxide layer of 75% C and 25% Dy", "family": "dipole layers between amorphous silica and largely crystalline hafnia", "design": {"dopant": "Dy", "codopant": "C", "share": 75}, "added_cations_1e14_per_cm2": {"C": 5.44, "Dy": 1.81}, "method": "Learned potentials made this structure. NEP89 quenched the two films, and PET-MAD relaxed them, and then, with every mass set to 25 u, melted the middle of the stack at 5000 K, held it at 3200 K for 4.5 ps, cooled it to 1400 K in 9 ps and then to 100 K, and relaxed it. r²SCAN in our DFT code at 500 eV (PAW, Γ point, dipole correction) then relaxed it for up to 12 steps, towards 0.12 eV/Å. Atoms tagged 0 stayed where the potentials put them, and those tagged 2 moved as one body. The undoped stacks' and crystalline oxides' values were calculated beforehand in our DFT code, with the same PAW files. A threshold shift is the vacuum step of a blank, which is the same stack with a layer of HfO₂, less this stack's. The learned potential is poor for open 4f shells, so it melted Y in place of Dy, and only the DFT relaxation tells the two apart. There Dy is trivalent, with its 4f electrons held in the core, so their levels are left out of the gap. In trials with C alone, no chain of bonds joined the silica to the hafnia in 12 of 16 cells. The shift of such a cell is that of two separate faces with the oxide between them, and not of a bonded gate stack. About half of the carbon was free CO₂.", "check_against_measurements": "This method missed its check: for six elements, differences between mean shifts were 0.32 V off, where 0.25 was allowed and predicting no change gives 0.44. That supports a large change's direction, and not its size. The other quantities are unchecked. No measured shift was compared for C. Measured with Dy alone, in other stacks: about −0.25 V from a 1 nm cap, of which an unknown share reached the interface (Van Elshocht et al., Journal of Vacuum Science and Technology B 27, 209, 2009).", "limits": "There is no silicon channel, gate metal or fixed charge, and the layer was put at the interface by hand. The potentials have no explicit long-range electrostatics. PET-MAD's energies favour large dipoles more than r²SCAN's do, so it probably exaggerates differences between layers. The slab's free faces can set its gap. The melt's height is fixed by an assumed volume for each oxide, which the added thickness mostly repeats.", "note": "This is one small glass. Its step scatters from glass to glass by 0.6 to 1.2 V, depending on the layer, so only the mean of many is a prediction. A state's shares are as our DFT code divides it among the atoms, and another division would give other shares.", "caution": "Some of these results are doubtful; see the notes after them.", "zero_of_the_shifts": "The blank only adds HfO₂ to HfO₂, which should shift nothing, yet its vacuum step lies 0.26 ± 0.05 V from that of the stack with no layer, for an unknown cause. So the zero of these shifts is unsure by about that much, and those from the blank were mostly more negative than the measured ones.", "r2SCAN": {"vacuum_step_hafnia_less_silica_eV": -1.565, "slab_gap_eV": 4.143, "highest_filled_state_shares": {"O": 0.95, "Si": 0.0, "Hf": 0.04, "C": 0.0, "Dy": 0.01}, "lowest_empty_state_shares": {"O": 0.4, "Si": 0.0, "Hf": 0.6, "C": 0.0, "Dy": 0.0}, "threshold_shift_V": 0.015, "largest_force_left_eV_per_angstrom": 0.331, "dopants": {"C": {"effective_coordination_number": 2.31, "oxygen_bond_angstrom": 1.202, "share_of_its_oxygens_on_Si": 0.0, "share_of_its_oxygens_on_Hf": 0.36}, "Dy": {"effective_coordination_number": 5.43, "oxygen_bond_angstrom": 2.275, "share_of_its_oxygens_on_Si": 0.17, "share_of_its_oxygens_on_Hf": 0.83}}, "Si_O_Si_bridges": 45, "oxygens_on_one_Si": 6, "O_O_bonds": 0}, "structure_from_the_learned_potentials": {"cell_angstrom": [10.5, 10.5, 30.0], "elements": "O O Si O O O O O O O Si O O O Si Si O O Si Si O O Si Si O O Si O Si Si O Si Si Si Si Si O Si Si O Si O Si O O O O O Si O O O O O O Si O O O O O O O Si O O Si O O O O O Hf O O Hf O O O O O Hf Hf Hf O Hf O O O O Hf O O O Hf O O Hf Hf O O O O O O O Hf O O O Hf Hf Hf O O O O O O O O Hf O O O Hf Hf Hf O Hf O Hf O O Hf O O O O Hf Hf Hf O O O C O O C O O O O O Dy O C C O O C O C Dy O O O", "tags": "01011101001011010000100101111100011100000000010100001111011111011111100021121221221111222221221111221121121221112112212122112112122221121122122111111111111111111111111", "positions_angstrom": [[8.918, 8.432, 8.373], [3.377, 10.456, 12.371], [9.775, 1.052, 7.139], [8.03, 10.192, 10.149], [10.016, 8.192, 10.67], [5.645, 0.558, 11.033], [4.837, 8.443, 7.971], [8.129, 5.656, 14.112], [6.283, 1.078, 8.587], [0.777, 1.049, 6.552], [6.496, 7.75, 12.125], [5.702, 6.305, 5.542], [0.777, 0.142, 10.996], [4.866, 6.655, 9.946], [7.134, 6.383, 6.415], [0.46, 7.387, 11.701], [3.78, 4.45, 5.287], [2.109, 9.531, 5.427], [1.842, 8.138, 6.268], [5.511, 2.351, 7.941], [7.097, 8.043, 13.604], [2.535, 3.349, 7.241], [4.111, 5.93, 5.938], [7.77, 3.871, 10.321], [6.579, 3.515, 7.718], [4.873, 4.785, 14.782], [0.456, 1.362, 10.0], [3.86, 4.964, 11.573], [7.814, 7.134, 14.792], [8.623, 8.67, 9.967], [4.159, 5.885, 7.562], [8.142, 3.76, 7.44], [2.794, 3.078, 8.81], [0.454, 3.05, 12.436], [2.331, 5.061, 11.051], [9.084, 5.13, 12.929], [8.94, 2.442, 6.84], [2.239, 0.499, 6.125], [9.228, 8.556, 6.782], [8.087, 7.658, 6.013], [5.133, 6.892, 8.405], [8.111, 5.044, 6.415], [3.501, 2.99, 5.976], [4.367, 2.756, 9.01], [4.866, 2.257, 6.467], [10.373, 2.55, 10.978], [2.849, 6.98, 5.619], [6.235, 4.431, 10.289], [3.508, 9.333, 8.3], [3.264, 0.193, 7.406], [6.653, 6.576, 7.957], [2.259, 8.384, 7.837], [7.505, 7.832, 10.833], [1.652, 6.545, 10.978], [1.528, 4.207, 12.136], [4.451, 9.982, 11.269], [0.204, 7.961, 6.325], [2.322, 4.424, 9.573], [7.603, 2.268, 10.568], [6.022, 6.21, 12.225], [5.204, 8.685, 11.883], [1.09, 1.85, 13.266], [8.663, 4.085, 8.951], [6.918, 0.88, 10.086], [3.642, 9.694, 9.871], [8.444, 4.74, 11.497], [5.264, 5.49, 11.011], [1.858, 1.879, 9.348], [0.668, 2.457, 16.844], [9.102, 10.183, 6.53], [2.8, 1.732, 5.194], [9.939, 0.973, 8.759], [10.381, 8.039, 24.379], [2.749, 0.246, 17.942], [0.003, 0.537, 19.131], [6.881, 2.792, 24.382], [9.609, 0.972, 16.348], [1.634, 4.085, 24.753], [3.381, 1.316, 22.992], [2.383, 8.656, 20.183], [10.38, 9.291, 22.796], [3.381, 2.79, 24.38], [0.931, 0.07, 16.856], [7.385, 6.646, 18.097], [10.125, 6.371, 12.676], [10.304, 5.635, 20.147], [8.631, 1.646, 24.806], [3.381, 6.567, 22.994], [6.882, 6.566, 22.993], [8.63, 9.335, 24.754], [8.632, 5.454, 23.281], [9.448, 10.352, 13.305], [10.382, 6.569, 22.99], [1.63, 1.644, 24.804], [0.035, 4.683, 17.173], [4.736, 10.266, 18.724], [4.153, 5.611, 16.826], [6.915, 3.915, 20.618], [3.381, 8.04, 24.381], [5.131, 1.644, 24.805], [1.439, 0.385, 21.218], [5.513, 8.045, 20.92], [10.381, 1.318, 22.993], [0.852, 8.631, 17.226], [3.448, 6.305, 19.468], [5.132, 6.894, 24.806], [6.763, 9.478, 20.607], [6.88, 9.29, 22.797], [10.38, 4.041, 22.799], [6.779, 0.721, 16.629], [10.409, 2.171, 20.36], [1.484, 10.462, 12.852], [6.882, 8.039, 24.38], [1.367, 10.081, 15.02], [6.699, 5.064, 19.032], [5.127, 4.085, 24.754], [8.628, 4.086, 24.756], [4.935, 5.478, 21.291], [6.881, 1.317, 22.994], [7.404, 8.361, 19.06], [8.634, 6.894, 24.806], [5.131, 0.204, 23.281], [8.706, 10.148, 21.101], [5.307, 0.258, 21.192], [3.381, 4.04, 22.796], [0.078, 9.524, 20.574], [3.362, 4.393, 20.519], [1.63, 0.205, 23.278], [4.886, 3.034, 20.3], [5.131, 5.455, 23.281], [5.13, 9.334, 24.754], [8.63, 0.205, 23.281], [6.881, 4.039, 22.798], [8.381, 2.554, 20.572], [3.758, 7.45, 21.07], [1.629, 9.335, 24.752], [10.314, 3.775, 19.269], [8.561, 5.338, 21.113], [3.381, 9.289, 22.796], [10.381, 2.79, 24.382], [1.948, 7.507, 18.574], [1.63, 5.455, 23.281], [1.63, 6.894, 24.806], [9.211, 5.914, 18.121], [2.066, 2.81, 20.337], [8.492, 0.481, 13.53], [3.428, 7.879, 14.794], [1.253, 5.644, 18.467], [9.904, 2.2, 16.546], [4.672, 9.801, 15.146], [5.456, 2.596, 16.952], [7.546, 1.104, 13.721], [1.087, 8.4, 12.811], [9.098, 3.17, 16.516], [0.666, 7.731, 14.99], [0.712, 5.716, 15.739], [4.522, 5.196, 15.801], [3.736, 9.847, 18.089], [3.586, 8.657, 17.67], [1.618, 5.497, 21.197], [6.121, 1.658, 16.778], [0.104, 7.653, 19.819], [4.061, 8.844, 14.968], [3.532, 1.126, 20.281], [9.136, 7.932, 15.195], [9.82, 3.756, 13.371], [6.949, 6.85, 16.151]]}, "structure_after_r2SCAN": {"cell_angstrom": [10.5, 10.5, 30.0], "elements": "O O Si O O O O O O O Si O O O Si Si O O Si Si O O Si Si O O Si O Si Si O Si Si Si Si Si O Si Si O Si O Si O O O O O Si O O O O O O Si O O O O O O O Si O O Si O O O O O Hf O O Hf O O O O O Hf Hf Hf O Hf O O O O Hf O O O Hf O O Hf Hf O O O O O O O Hf O O O Hf Hf Hf O O O O O O O O Hf O O O Hf Hf Hf O Hf O Hf O O Hf O O O O Hf Hf Hf O O O C O O C O O O O O Dy O C C O O C O C Dy O O O", "tags": "01011101001011010000100101111100011100000000010100001111011111011111100021121221221111222221221111221121121221112112212122112112122221121122122111111111111111111111111", "positions_angstrom": [[8.918, 8.432, 8.373], [3.44, 10.497, 12.345], [9.775, 1.052, 7.139], [8.046, 10.192, 10.152], [10.005, 8.168, 10.638], [5.679, 0.563, 11.027], [4.837, 8.443, 7.971], [8.163, 5.631, 14.019], [6.283, 1.078, 8.587], [0.777, 1.049, 6.552], [6.525, 7.75, 12.071], [5.702, 6.305, 5.542], [0.787, 0.106, 10.93], [4.873, 6.646, 9.947], [7.134, 6.383, 6.415], [0.488, 7.368, 11.618], [3.78, 4.45, 5.287], [2.109, 9.531, 5.427], [1.842, 8.138, 6.268], [5.511, 2.351, 7.941], [7.24, 8.063, 13.495], [2.535, 3.349, 7.241], [4.111, 5.93, 5.938], [7.776, 3.866, 10.312], [6.579, 3.515, 7.718], [5.231, 3.956, 14.298], [0.47, 1.349, 9.976], [3.869, 4.96, 11.576], [7.894, 7.114, 14.681], [8.621, 8.669, 9.948], [4.159, 5.885, 7.562], [8.142, 3.76, 7.44], [2.794, 3.078, 8.81], [0.485, 3.02, 12.4], [2.35, 5.047, 11.03], [9.142, 5.115, 12.866], [8.94, 2.442, 6.84], [2.239, 0.499, 6.125], [9.228, 8.556, 6.782], [8.087, 7.658, 6.013], [5.133, 6.892, 8.405], [8.111, 5.044, 6.415], [3.501, 2.99, 5.976], [4.367, 2.756, 9.01], [4.866, 2.257, 6.467], [10.388, 2.532, 10.955], [2.849, 6.98, 5.619], [6.241, 4.421, 10.307], [3.508, 9.333, 8.3], [3.264, 0.193, 7.406], [6.653, 6.576, 7.957], [2.259, 8.384, 7.837], [7.489, 7.808, 10.754], [1.666, 6.518, 10.902], [1.557, 4.18, 12.108], [4.491, 9.99, 11.248], [0.204, 7.961, 6.325], [2.333, 4.424, 9.554], [7.624, 2.266, 10.566], [6.024, 6.223, 12.226], [5.23, 8.686, 11.868], [1.113, 1.817, 13.228], [8.663, 4.085, 8.951], [6.94, 0.884, 10.076], [3.66, 9.691, 9.869], [8.488, 4.754, 11.445], [5.272, 5.488, 11.015], [1.872, 1.872, 9.339], [0.98, 2.29, 16.451], [9.102, 10.183, 6.53], [2.8, 1.732, 5.194], [9.939, 0.973, 8.759], [10.838, 7.847, 23.928], [3.073, 0.1, 17.606], [0.394, 0.337, 18.72], [7.338, 2.599, 23.93], [9.86, 0.84, 16.04], [2.091, 3.893, 24.302], [3.838, 1.124, 22.54], [2.731, 8.421, 19.781], [10.836, 9.099, 22.344], [3.838, 2.598, 23.928], [1.173, -0.057, 16.668], [7.812, 6.46, 17.77], [10.182, 6.366, 12.636], [10.744, 5.396, 19.763], [9.088, 1.454, 24.354], [3.838, 6.375, 22.542], [7.339, 6.374, 22.542], [9.086, 9.142, 24.302], [9.088, 5.262, 22.829], [9.494, 10.251, 13.24], [10.839, 6.377, 22.538], [2.087, 1.452, 24.352], [0.455, 4.479, 16.784], [5.056, 10.018, 18.326], [4.07, 4.664, 16.187], [7.346, 3.692, 20.192], [3.838, 7.848, 23.929], [5.588, 1.452, 24.354], [1.875, 0.189, 20.766], [5.905, 7.91, 20.486], [10.838, 1.125, 22.542], [1.114, 8.484, 16.971], [3.901, 6.144, 18.956], [5.589, 6.702, 24.354], [7.226, 9.305, 20.21], [7.337, 9.098, 22.346], [10.837, 3.849, 22.348], [7.244, 0.366, 16.781], [10.827, 1.952, 19.999], [1.55, 10.443, 12.77], [7.339, 7.847, 23.929], [1.542, 9.949, 14.814], [7.103, 4.86, 18.642], [5.584, 3.893, 24.303], [9.085, 3.894, 24.304], [5.336, 5.309, 20.833], [7.338, 1.125, 22.542], [7.939, 8.142, 18.761], [9.09, 6.702, 24.354], [5.588, 0.012, 22.829], [9.178, 10.005, 20.689], [5.779, 0.11, 20.747], [3.838, 3.848, 22.344], [0.523, 9.285, 20.16], [3.805, 4.205, 19.998], [2.087, 0.012, 22.827], [5.32, 2.837, 19.852], [5.588, 5.262, 22.83], [5.587, 9.142, 24.302], [9.087, 0.013, 22.829], [7.338, 3.847, 22.346], [8.812, 2.336, 20.181], [4.184, 7.232, 20.609], [2.086, 9.143, 24.3], [10.739, 3.538, 18.904], [8.984, 5.133, 20.689], [3.838, 9.097, 22.345], [10.838, 2.598, 23.93], [2.298, 7.286, 18.165], [2.087, 5.263, 22.83], [2.087, 6.702, 24.354], [9.626, 5.677, 17.744], [2.508, 2.632, 19.914], [8.518, 0.32, 13.536], [3.509, 7.685, 14.512], [1.679, 5.391, 18.095], [10.189, 2.06, 16.193], [4.931, 9.494, 14.841], [5.634, 2.037, 16.664], [7.542, 0.882, 13.79], [1.16, 8.389, 12.674], [9.409, 3.047, 16.175], [0.779, 7.656, 14.793], [1.034, 5.622, 15.398], [4.658, 4.311, 15.24], [4.027, 9.665, 17.696], [3.836, 8.491, 17.247], [2.114, 5.34, 20.758], [6.444, 1.202, 16.711], [0.49, 7.401, 19.447], [4.226, 8.595, 14.679], [3.963, 0.939, 19.87], [9.238, 7.819, 15.175], [9.854, 3.74, 13.322], [6.983, 6.807, 15.992]]}, "notes_on_the_results": {"known_limit": "Where our DFT code holds a lanthanide's 4f shell in the core, it uses pslibrary's PAW files with an added f projector. That projector was set by agreement with VASP, so a repeat in VASP isn't wholly independent. "}, "run_times": ["melt and quench of 2 cells with the learned potential PET-MAD, 64 runs (167 atoms): 2,157 to 5,094 s each on 4 vCPUs (AMD EPYC, Intel Xeon).", "r²SCAN relaxation in our DFT code, 122 runs (167 atoms): 182 to 1,385 s each on 16 vCPUs (AMD EPYC, Intel Xeon).", "HSE06 single point in our DFT code, 4 runs (167 atoms): 470 to 719 s each on 16 vCPUs (AMD EPYC).", "r²SCAN relaxation in our DFT code (167 atoms): 643 s on 16 vCPUs (AMD EPYC)."]}